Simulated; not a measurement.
{"formula": "Mg3InGa3", "space_group": "C2/m", "property": "Bader charges", "method": {"name": "r²SCAN, with Bader's analysis of the density", "program": "our DFT code", "known_error": "In our tests on over 100 crystals, our DFT code's and VASP's mean charges of an element differed by 0.01 e in the median, and by about 0.3 e at most, in perchlorates, where our DFT code's match a calculation with all the electrons."}, "notes": ["Sites are numbered by element in the order of the structure's list, and are given only where an element's atoms differ by 0.05 e or more.", "A Bader charge is not an oxidation state: in a salt it's usually smaller, and in an alloy it also counts how the atoms share the space.", "Our own script averages the atoms' charges, and gives any maximum of the density on a bond between two like atoms of a non-metal or metalloid to those atoms.", "Electrons between the atoms, as in an electride, count as an atom's unless the density has a maximum there."], "structure": {"cell": {"a": 7.285, "b": 9.648, "c": 8.624, "beta": 102.74}, "sites": [["Mg", "4g", 0, 0.1901, 0], ["Mg", "4h", 0, 0.2182, 0.5], ["Mg", "4i", 0.3784, 0, 0.1234], ["In", "4i", 0.3143, 0, 0.5285], ["Ga", "4i", 0.0568, 0, 0.2515], ["Ga", "8j", 0.2573, 0.1478, 0.7932]], "relaxed_in": "r²SCAN", "starting_structure": "a calculated one from the Alexandria database"}, "values": {"mean_charges_e": {"Mg": 1.49, "In": -0.77, "Ga": -1.23}, "charges_of_unlike_sites_e": {"Ga1": -1.11, "Ga2": -1.29}, "mean_basin_volumes_Å3": {"Mg": 7.9, "In": 31.6, "Ga": 30.8}}, "ground_state": {"method": "r²SCAN", "program": "our DFT code", "energy_above_hull_meV_per_atom": 114, "magnetic_order": "none"}, "run_times": {"this_property": ["Our DFT code, r²SCAN single point with Bader charges (14 atoms, 320 k-points): 31 s on 16 vCPUs (Intel Xeon)."]}}